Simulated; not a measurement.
{"formula": "C6H10GdN3O11P2", "space_group": "C2/c", "property": "orbital make-up of the electronic states", "method": {"name": "r²SCAN+rVV10, with Löwdin's projections of the states", "program": "our DFT code", "known_error": "In our tests on 61 crystals, our DFT code and VASP agreed within 0.05 eV on a centre and 1 point on a share nine times in ten, but another choice of orbitals often changes a share by 10 to 60% of itself, and typically moves a centre by 0.1 eV, or by 0.3 for an early metal's d and 0.7 for a metal's p."}, "notes": ["Our DFT code projects the states on free atoms' orbitals, made orthogonal by Löwdin's method, and our own script averages over energy, so counts and shares are approximate.", "A shell's centre is the mean energy of the middle 80% of its filled states, over all its element's atoms, and its marks are the means around their 10% and 90% points. Its count includes its share of the bonds, so a formally empty shell has one too.", "What a shell has below the lowest energy that is counted, as in the 2s bands of N, O and F, is left out, so its count can be short.", "r²SCAN puts Gd's filled 4f states about 3 eV too high, and its empty ones too low.", "Energies are from the valence-band top, and states are counted down to −12 eV. A shell may have gaps between its marks, so its centre is a mean and needn't be a level. Weight in a distant band can pull a mark far out, and the centre too.", "The shares of the highest filled and the lowest empty state are means over any states that are degenerate with them. Those within 0.3 eV can differ, since a flatter band nearby can outweigh that state.", "The rest of the states lies in shells that aren't named, such as most elements' outer s, or in no orbital, as between the atoms. Most metals' empty p shells aren't projected on, so their neighbours' counts and shares take in part of that weight.", "The d shell of Gd is wide enough to take in part of the neighbours' states, so its weight in the filled states can be too high.", "These states are calculated without spin–orbit coupling, which would split Gd 4f.", "The remaining notes are on the crystal's structure and ground state.", "The gap in r²SCAN+rVV10 is typically 20 to 30% too narrow, by our tests.", "r²SCAN+rVV10 can choose the wrong magnetic order, or give one to a crystal that really has none."], "caution": "The crystal's structure or ground state is in some doubt; see the notes after the results.", "structure": {"cell": {"a": 13.586, "b": 10.675, "c": 9.944, "beta": 107.94}, "sites": [["Gd", "4e", 0, 0.1365, 0.25], ["C", "8f", 0.1414, 0.237, 0.9252], ["C", "8f", 0.1785, 0.2548, 0.6972], ["C", "8f", 0.182, 0.2365, 0.083], ["P", "8f", 0.1539, 0.0989, 0.6198], ["O", "4e", 0, 0.5378, 0.25], ["O", "8f", 0.0638, 0.361, 0.3471], ["O", "8f", 0.0772, 0.0336, 0.6764], ["O", "8f", 0.1176, 0.2243, 0.1477], ["O", "8f", 0.127, 0.1139, 0.4621], ["O", "8f", 0.239, 0.4729, 0.3206], ["N", "4e", 0, 0.4227, 0.25], ["N", "8f", 0.2177, 0.2501, 0.8512], ["H", "8f", 0.0866, 0.315, 0.8952], ["H", "8f", 0.0975, 0.1501, 0.8927], ["H", "8f", 0.1071, 0.3096, 0.6658], ["H", "8f", 0.1829, 0.4354, 0.3502], ["H", "8f", 0.2349, 0.3027, 0.6576]], "relaxed_in": "r²SCAN+rVV10", "starting_structure": "a measured one from the Crystallography Open Database"}, "values": {"filled_shells": {"Gd 5d": {"electrons_per_atom": 1.2, "centre_eV": -3.99, "lower_mark_eV": -7.5, "upper_mark_eV": -1.2}, "Gd 4f": {"electrons_per_atom": 7.1, "centre_eV": -2.3, "lower_mark_eV": -2.6, "upper_mark_eV": -1.8}, "C 2p": {"electrons_per_atom": 2.6, "centre_eV": -5.26, "lower_mark_eV": -8.4, "upper_mark_eV": -1.9}, "P 3p": {"electrons_per_atom": 1.3, "centre_eV": -5.24, "lower_mark_eV": -8.1, "upper_mark_eV": -2.5}, "O 2p": {"electrons_per_atom": 4.8, "centre_eV": -3.03, "lower_mark_eV": -7.6, "upper_mark_eV": -0.8}, "N 2p": {"electrons_per_atom": 2.6, "centre_eV": -5.49, "lower_mark_eV": -8.6, "upper_mark_eV": -0.2}, "H 1s": {"electrons_per_atom": 0.6, "centre_eV": -5.23, "lower_mark_eV": -8.5, "upper_mark_eV": -2.0}}, "shares_within_0.3_eV_of_the_valence_band_top_percent": {"O 2p": 41, "N 2p": 32, "C 2p": 14, "H 1s": 7, "P 3p": 1, "Gd 5d": 1, "the rest": 4}, "shares_within_0.3_eV_of_the_conduction_band_bottom_percent": {"O 2p": 54, "N 2p": 38, "H 1s": 2, "C 2p": 1, "Gd 5d": 1, "Gd 4f": 1, "the rest": 4}, "shares_of_the_highest_filled_state_percent": {"O 2p": 38, "N 2p": 32, "C 2p": 14, "H 1s": 9, "P 3p": 1, "Gd 4f": 1, "the rest": 5}, "shares_of_the_lowest_empty_state_percent": {"O 2p": 52, "N 2p": 36, "H 1s": 3, "C 2p": 2, "Gd 4f": 2, "Gd 5d": 1, "the rest": 5}, "other_spins_edge_below_the_valence_band_top_eV": 0.03, "other_spins_edge_above_the_conduction_band_bottom_eV": 0.01, "top_and_bottom_have_opposite_spins": true}, "ground_state": {"method": "r²SCAN+rVV10", "program": "our DFT code", "energy_above_hull_meV_per_atom": 302, "magnetic_order": "ferromagnetic", "kind_of_order_is_decided_in_this_method": false}, "notes_on_the_results": {"notes": ["The remaining notes are on the crystal's structure and ground state.", "The magnetic order is undecided, since the lowest states are too close to rank with confidence."]}, "run_times": {"this_property": ["Our DFT code, r²SCAN+rVV10 single point with density of states (66 atoms, 3×3×3 k-mesh, 294-point k-mesh for the density of states, spin-polarised): 5.6 min on 16 vCPUs (AMD EPYC)."]}}